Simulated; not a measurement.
{"material": "amorphous C₈₅B₁₀Si₅ at 3.046 g/cm³", "nominal_atomic_percent": {"B": 10.0, "C": 85.0, "Si": 5.0}, "how_its_cells_were_made": "Learned potentials (NEPs) cooled 6 melts of about 100 atoms (starting temperature 4800 to 5500 K) at 11 to 190 K/ps, at the stated density. Of several coolings of each, the amorphous one of lowest energy was annealed by the learned potential PET-MAD. The amorphous ones were 6 from NEP89. VASP, in r²SCAN+rVV10 without spin, then relaxed each glass's atoms at 0 K. Springs hindered gas molecules from forming while it was hot. The density is an input. So fast a quench leaves far more dangling bonds than a real film has, and the composition may really crystallise or unmix.", "cells": 6, "density": {"method": "It's an input.", "g_per_cm3": 3.05}, "pressure": {"method": "The static pressure at that density, in r²SCAN+rVV10 by our DFT code.", "known_error": "It was within 1.5 GPa of VASP's in 19 films. It depends on the quench, and isn't a prediction of a deposited film's stress.", "gpa": 5.9}, "thermal_conductivity": {"method": "Calculated by the harmonic theory of Allen and Feldman, in r²SCAN+rVV10 without spin, by our plane-wave PAW DFT code. That relaxed each cell's atoms again at its volume, to 0.003 eV/Å, and found its force constants by perturbation theory, at 500 eV and the k-point (¼, ¼, ¼). They were interpolated to 4×4×4 wavevectors, with the long-ranged forces of the Born charges. Those forces are left out in cells 2, 3, 4, 5 and 6, and the levels there are smeared by 0.05 eV. A mode's diffusivity sums its couplings to the others by the heat flux, and we gave that sum's delta function a Gaussian's standard deviation of 2.7 to 2.8 meV, which is four spacings of the lower half of the modes. The modes have Bose–Einstein statistics, and the structure is frozen at every temperature. Anharmonicity, the long free paths of sound waves, any electrons' heat and a film's interfaces are left out.", "known_error": "It failed its check, and can read far too low. For 17 films of silicon nitride, silicon and carbon at room temperature, it gave a median 0.7 of the measured value, and 0.4 to 1.0 for eight in ten. It told them apart no better than one constant does. Hydrogenated silicon came out at a third of the measured value, and a bulk diamond-like carbon at under a tenth. Three carbon films read 0.8 to 1.5 at room temperature, and 0.4 to 0.9 at 100 K.", "numerical_tests": "In tests on ten networks' cells, more k-points moved the value at 300 K by 1% or less, and the Born charges' forces by up to 3%. Twice the atoms raised silicon's by 11%. VASP's force constants, with our own sum, agreed within about 1% in one cell.", "cautions": ["Some of these results are doubtful; see the notes after them."], "at_300_k_w_per_m_k": 1.95, "its_standard_error_over_the_cells": 0.03, "by_cell_at_300_k_w_per_m_k": {"1": 1.93, "2": 1.9, "3": 1.97, "4": 1.92, "5": 1.92, "6": 2.07}, "thermal_diffusivity_at_300_k_mm2_per_s": 0.901, "by_temperature_w_per_m_k": {"100 K": 0.446, "150 K": 0.851, "200 K": 1.26, "250 K": 1.64, "300 K": 1.95, "400 K": 2.42, "500 K": 2.72, "600 K": 2.93}, "notes_on_the_results": {"cautions": ["In cells 1, 2, 3, 5 and 6, halving or doubling the Gaussian changes the value at 300 K by 12 to 16%.", "In every cell, halving or doubling the Gaussian changes the value at 100 K by 32 to 46%.", "Cell 2: Its response to a field was very uneven, or off by over 10% by the program's estimate, so it was run again without the field."]}}, "minimum_thermal_conductivity": {"method": "Cahill and Pohl's formula, for comparison, with the speeds of sound from Voigt's averages of VASP's r²SCAN+rVV10 elastic constants. For those a learned potential proposed how the ions follow a strain.", "known_error": "For 17 films, the value at 300 K was a median 0.75 of the measured one, and 0.55 to 1.5 for eight in ten. It told them apart no better than one constant does.", "longitudinal_and_transverse_speeds_km_per_s": [14.4, 8.88], "at_300_k_w_per_m_k": 1.9, "at_high_temperature_w_per_m_k": 4.9}, "thermodynamics": {"method": "Our harmonic sums over the same r²SCAN+rVV10 modes of our DFT code, at constant volume.", "known_error": "They weren't checked against measurements. They leave out anharmonicity, expansion, the glass transition and the configurational entropy.", "heat_capacity_j_per_g_k": {"100 K": 0.077, "150 K": 0.203, "200 K": 0.365, "250 K": 0.54, "300 K": 0.711, "400 K": 1.01, "500 K": 1.24, "600 K": 1.4}, "vibrational_entropy_at_300_k_j_per_k_and_mole_of_atoms": 4.74, "zero_point_energy_mev_per_atom": 156.0}, "vibrations": {"method": "Our sums over the same harmonic r²SCAN+rVV10 modes and Allen–Feldman diffusivities of our DFT code, with the cells pooled. A participation ratio is 1 where all atoms share a mode's energy equally.", "known_error": "They weren't checked against measurements. In four cells of various glasses, VASP's wavenumbers agreed within about 5 cm⁻¹ (root mean square). So small a cell describes the lowest band poorly, and overstates a localised mode's participation ratio.", "columns": ["per cent of the modes", "their mean diffusivity in mm²/s", "per cent of the conductivity at 300 K", "their mean participation ratio at Γ", "per cent of the infrared intensity at Γ, by the Born charges of cell 1"], "by_wavenumber_per_cm": {"0 to 100": [0.1, 8.169, 2.2, null, 0.0], "100 to 200": [1.1, 3.693, 12.2, 0.09, 2.1], "200 to 300": [3.6, 1.598, 15.8, 0.26, 2.4], "300 to 400": [6.0, 1.016, 14.9, 0.31, 4.8], "400 to 500": [7.3, 0.934, 14.4, 0.44, 5.0], "500 to 600": [8.7, 0.848, 13.0, 0.49, 6.6], "600 to 700": [9.3, 0.781, 10.6, 0.51, 7.8], "700 to 800": [10.0, 0.67, 7.7, 0.52, 9.4], "800 to 900": [9.8, 0.53, 4.7, 0.46, 9.3], "900 to 1000": [9.8, 0.383, 2.6, 0.41, 5.3], "1000 to 1100": [10.0, 0.26, 1.4, 0.36, 6.6], "1100 to 1200": [9.4, 0.16, 0.6, 0.3, 7.9], "1200 to 1300": [6.6, 0.086, 0.2, 0.19, 6.4], "1300 to 1400": [4.4, 0.042, 0.0, 0.11, 6.2], "1400 to 1500": [1.8, 0.023, 0.0, 0.06, 11.3], "1500 to 1600": [1.5, 0.009, 0.0, 0.04, 6.7], "1600 to 1700": [0.4, 0.0, 0.0, 0.02, 1.9], "1700 to 1800": [0.1, 0.0, 0.0, 0.02, 0.0]}}, "run_times": ["r²SCAN+rVV10 relaxation, perturbation theory with a field and Allen–Feldman sums in our DFT code, 2 runs (100 atoms): 383 to 397 s each on 16 vCPUs (AMD EPYC).", "r²SCAN+rVV10 relaxation, perturbation theory and Allen–Feldman sums in our DFT code, 5 runs (100 atoms): 262 to 288 s each on 16 vCPUs (AMD EPYC)."]}